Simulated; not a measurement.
{"formula": "BiFeO3", "space_group": "P4mm", "property": "surface energy and band edges", "of": {"face": "(1 0 1)", "terminations": ["O, with Fe at 0.43 Å beneath it as cut", "O, with O at 0.09 Å and Bi at 0.92 Å beneath it as cut"]}, "method": {"name": "r²SCAN+U (U = 2.5 eV on Fe) on a slab", "program": "dft"}, "notes": ["The slab's two sides differ, so its energy and stress are their means, and any pair of numbers is in the order of the terminations.", "With a U, the d or f electrons at a face may have several states, and no other was sought.", "The slab is bare and stoichiometric. A learned potential (PET-OMat) chose its cut.", "The values leave out spin–orbit coupling.", "The remaining notes are on the crystal's structure and ground state.", "In our tests on oxides, the gap in r²SCAN with a U missed measured ones by 0.5 eV on average, and was about as often too wide as too narrow.", "With spin–orbit coupling a gap in r²SCAN+U is usually too narrow, so it needn't be nearer the real one than the gap without.", "r²SCAN+U can choose the wrong magnetic order, or give one to a crystal that really has none."], "caution": "Some of these results are doubtful; see the notes after them.", "values": {"mean_surface_energy_J_per_m2": null, "ionisation_energy_eV": null, "electron_affinity_eV": null}, "structure": {"cell": {"a": 3.721, "c": 4.788}, "sites": [["Bi", "1a", 0, 0, 0], ["Fe", "1b", 0.5, 0.5, 0.4299], ["O", "1b", 0.5, 0.5, 0.8123], ["O", "2c", 0.5, 0, 0.2826]], "relaxed_in": "r²SCAN+U (U = 2.5 eV on Fe)", "starting_structure": "a calculated one from the Open Quantum Materials Database", "slab": {"atoms": 60, "thickness_A": 17.6, "surface_cell": {"a": 7.12, "b": 7.12, "gamma": 63.1}}}, "ground_state": {"method": "r²SCAN+U", "program": "dft", "energy_above_hull_meV_per_atom": 19, "magnetic_order": "antiferromagnetic"}, "notes_on_the_results": {"notes": ["As cut, the slab has an electric field inside, from a polar cut or from charge that passes between its sides, and it wasn't relaxed. Another termination of this face needn't have one. Such a field tilts a slab's levels, and makes its energy depend on its thickness. So its figures are unreliable, and none is given as a value.", "The cut breaks 4.4 Bi–O (2.30 Å) and 4.4 Fe–O (1.99 Å) bonds per nm², besides 8.9 Bi–O (2.78 Å) contacts, for the two new faces together.", "The remaining notes are on the crystal's structure and ground state.", "Another structure of this formula, a measured one (COD 2102909) in space group R3c, lies 15 meV per atom below the crystal."], "on_the_method": {"known_error": "None applies, since it gives no value."}}, "run_times": {"this_property": ["The learned potential PET-OMat, first guess at the structure, which DFT may not use (10 atoms): 9 s on 4 vCPUs (Intel Xeon).", "The learned potential PET-OMat, screening and relaxations of candidate slabs, 5 runs (at most 96 atoms): from 51 s (1 face) to 4.3 min (12 faces) on 16 vCPUs, summing to 11 min.", "r²SCAN+U single point, 6 runs (spin-polarised, cell with vacuum): from 12 min (50 atoms, 96 k-points) to 3.2 h (120 atoms, 35 k-points) on 32 vCPUs, summing to 9.6 h.", "r²SCAN+U single point, 5 runs (spin-polarised): from 21 s (10 atoms, 81 k-points) to 55 s (10 atoms, 108 k-points) on 4 vCPUs, summing to 3.0 min.", "r²SCAN+U single point, 11 runs (spin-polarised): from 43 s (10 atoms, 1,728 k-points) to 45 min (60 atoms, 9 k-points, cell with vacuum) on 16 vCPUs, summing to 94 min.", "r²SCAN+U relaxation in a fixed cell, 2 runs (12 k-points, spin-polarised, cell with vacuum): 5.8 min (30 atoms, 8 steps) and 27 min (50 atoms, 24 steps) on 16 vCPUs.", "r²SCAN+U single point with band energies (50 atoms, 15 k-points, bands at 29 k-points, spin-polarised, cell with vacuum): 4.8 min on 16 vCPUs (AMD EPYC).", "r²SCAN+U single point with band energies (10 atoms, 54 k-points, bands at 1 k-point, spin-polarised): 13 s on 4 vCPUs (AMD EPYC).", "r²SCAN+U single point, with its SCF unconverged (60 atoms, 64 k-points, spin-polarised, cell with vacuum): 28 min on 32 vCPUs (Intel Xeon).", "HSE06 single point with band energies (10 atoms, 54 k-points, bands at 2 k-points, spin-polarised): 44 s on 16 vCPUs (AMD EPYC).", "Together these used 362 vCPU-hours.", "These runs were for 6 cuts of its faces together."]}}